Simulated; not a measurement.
{"material": "amorphous Al₇₄Ti₂₆ oxide", "family": "amorphous high-κ oxides", "design": {"base": "Al", "second": "Ti", "second_percent": 26, "third": null, "third_percent": 0, "fourth": null, "fourth_percent": 0, "nitrogen": 0}, "nominal_atomic_percent": {"Al": 28.14, "O": 61.98, "Ti": 9.89}, "method": "One cell of this glass, which learned potentials quenched from the melt and DFT then relaxed. One cell's values scatter about the glass's. Springs kept the hot anions from pairing. So fast a quench leaves more disorder than a real glass has, and the composition may really crystallise or unmix. VASP then calculated the cells in r²SCAN+rVV10 at one k-point, without spin. A cell counts as relaxed if no force is over 0.15 eV/Å. A learned potential proposes how the ions follow a strain or a field, and directions in which it slides are pinned. That can leave one cell's modulus a fifth too high. The moduli are Voigt's averages, an upper bound. Neighbours are counted within 1.32 times the cation's usual distance to its three nearest anions, and their means are over the cations. The mean bond length averages each kind of bond's median. The formation energy is from the elements' crystals and molecules, whose runs had their own cutoff and k-meshes, with no correction. The electrons' responses are plain r²SCAN's. The spectrum is of independent electrons on a finer mesh, with the empty bands raised by HSE06's shift. Tauc's line is fitted where α is 30,000 to 200,000 per cm, and no gap is given where it ends well below the cells' lowest transitions. The index is at 633 nm, from ε∞ in a finite field, with that spectrum's dispersion.", "check_against_measurements": {"summary": "Against measurements on dense films and bulk glasses of oxides and oxynitrides, this method's mean error, and its root-mean-square error in a change, were: density 1% low and 5% (45 cases); Young's modulus 18% low and 21% (29 cases); index 1% high and 3% (34 cases); dielectric constant κ 3% low and 37% (76 cases); Tauc gap 13% low and 23% (31 cases, and 1 with no value). Over amorphous materials of all sorts, they were 1% high and 2% for 50 bond lengths, and 1% high and 13% for 53 coordination numbers. No formation energy or thermal conductivity was compared.", "properties": {"density": {"bar": "met", "least_change_taken_as_resolved": "12%"}, "Young's modulus": {"bar": "missed, with an error in a change of 21% (23% among films), against a bar of 11% and 64% for predicting no change", "least_change_taken_as_resolved": "26%"}, "refractive index": {"bar": "missed, with an error in a change of 4.1% among films, against a bar of 3.5% and 19% for predicting no change", "least_change_taken_as_resolved": "7%"}, "dielectric constant κ": {"bar": "missed, with an error in a change of 37% (45% among films), against a bar of 15% and 90% for predicting no change", "least_change_taken_as_resolved": "57%"}, "Tauc gap": {"bar": "missed, with an error in a change of 23%, against a bar of 9% and 39% for predicting no change", "least_change_taken_as_resolved": "26%"}, "mean bond length": {"bar": "missed, with an error in a change of 2.7% among films, against a bar of 2% and 22% for predicting no change", "least_change_taken_as_resolved": "4%"}, "mean coordination number": {"bar": "missed, with an error in a change of 13% (15% among films), against a bar of 10% and 69% for predicting no change", "least_change_taken_as_resolved": "17%"}}}, "atoms_in_the_cell": {"Al": 28, "O": 62, "Ti": 10}, "density_g_per_cm3": 3.5, "youngs_modulus_gpa": 154.545, "mean_coordination": 5.0, "mean_bond_length_angstrom": 1.858, "formation_energy_ev_per_atom": -3.218, "static_dielectric_constant": 13.755, "refractive_index": 1.921, "tauc_gap_ev": 4.083, "bulk_modulus_gpa": 128.131, "shear_modulus_gpa": 59.487, "electronic_dielectric_constant": 3.562, "hse06_gap_between_levels_at_gamma_ev": 3.871, "failures": [], "structure_from_the_learned_potential": {"cubic_cell_side_angstrom": 10.185, "positions_angstrom": {"Al": [[4.116, 3.129, 5.742], [2.281, 1.765, 3.465], [4.088, 6.913, 1.836], [0.303, 3.725, 8.099], [1.01, 4.136, 3.22], [3.649, 0.493, 9.262], [0.917, 9.491, 7.796], [4.839, 0.66, 4.341], [8.098, 4.165, 5.621], [3.392, 9.418, 2.028], [6.488, 3.394, 0.866], [1.836, 1.348, 6.617], [8.683, 1.506, 10.15], [3.401, 5.878, 4.651], [6.507, 9.033, 2.737], [4.975, 5.501, 9.884], [5.812, 8.407, 5.91], [4.06, 4.193, 2.214], [2.119, 6.409, 8.287], [8.996, 9.012, 0.262], [8.423, 4.663, 2.777], [7.611, 6.716, 4.592], [0.161, 9.087, 5.232], [6.652, 2.377, 3.49], [8.872, 1.607, 6.107], [1.548, 8.369, 0.346], [6.85, 0.069, 8.256], [3.138, 8.629, 6.223]], "O": [[8.985, 0.586, 1.496], [8.435, 7.535, 9.289], [10.166, 8.131, 1.282], [4.652, 9.746, 5.679], [3.503, 0.523, 3.192], [7.249, 5.067, 4.105], [9.511, 4.796, 9.189], [8.697, 5.758, 1.352], [2.488, 7.874, 1.927], [2.095, 8.011, 7.614], [8.109, 10.184, 9.435], [0.011, 2.163, 9.522], [5.246, 2.363, 4.663], [0.726, 7.309, 4.985], [6.703, 4.095, 6.929], [7.882, 2.545, 4.833], [9.407, 3.36, 6.674], [5.247, 7.176, 0.414], [0.118, 0.907, 7.059], [7.746, 3.113, 2.212], [4.305, 4.897, 5.833], [7.372, 2.594, 9.751], [1.032, 5.795, 2.392], [4.849, 8.544, 2.427], [1.717, 9.737, 5.831], [3.329, 7.545, 4.875], [6.656, 6.757, 6.149], [1.933, 4.856, 4.675], [6.354, 6.085, 8.699], [4.432, 2.691, 7.412], [8.782, 5.98, 6.098], [1.4, 6.707, 9.848], [5.173, 3.682, 9.514], [1.057, 5.392, 7.296], [3.688, 5.282, 0.895], [7.363, 1.447, 7.251], [6.996, 8.872, 7.209], [8.906, 7.235, 3.53], [4.302, 5.681, 3.179], [1.684, 4.12, 9.709], [0.582, 2.196, 3.891], [2.558, 0.33, 7.922], [3.081, 2.054, 10.005], [7.471, 8.4, 1.355], [1.904, 2.947, 7.537], [4.583, 7.618, 7.053], [1.39, 1.105, 1.864], [2.595, 3.324, 2.648], [9.128, 0.222, 4.839], [6.677, 8.239, 4.317], [5.346, 0.614, 8.893], [5.307, 2.968, 2.125], [0.642, 9.348, 3.457], [2.803, 2.023, 5.236], [9.671, 4.575, 4.124], [0.196, 3.663, 1.582], [6.325, 0.545, 3.284], [6.396, 5.143, 0.933], [3.056, 9.54, 0.28], [3.707, 5.504, 8.44], [0.439, 9.341, 9.482], [9.629, 8.471, 6.902]], "Ti": [[0.168, 5.358, 0.442], [5.317, 5.945, 7.176], [8.24, 7.432, 7.447], [1.289, 2.461, 0.609], [9.928, 0.72, 3.097], [6.242, 2.785, 8.06], [0.446, 5.652, 5.574], [7.147, 6.769, 0.387], [0.387, 7.425, 2.917], [3.224, 3.484, 8.809]]}}, "structure_relaxed_by_dft": {"cubic_cell_side_angstrom": 10.183, "positions_angstrom": {"Al": [[4.108, 3.134, 5.739], [2.268, 1.756, 3.478], [4.095, 6.909, 1.828], [0.283, 3.717, 8.099], [1.03, 4.154, 3.223], [3.639, 0.49, 9.261], [0.919, 9.492, 7.786], [4.838, 0.657, 4.347], [8.095, 4.164, 5.609], [3.381, 9.414, 2.04], [6.478, 3.381, 0.851], [1.817, 1.361, 6.624], [8.674, 1.5, 10.146], [3.409, 5.896, 4.644], [6.501, 9.03, 2.73], [4.983, 5.499, 9.876], [5.807, 8.396, 5.908], [4.058, 4.19, 2.213], [2.128, 6.414, 8.279], [8.997, 9.018, 0.262], [8.448, 4.62, 2.758], [7.617, 6.722, 4.582], [0.156, 9.069, 5.22], [6.643, 2.373, 3.481], [8.864, 1.604, 6.101], [1.546, 8.37, 0.341], [6.838, 0.067, 8.247], [3.135, 8.635, 6.216]], "O": [[8.995, 0.559, 1.475], [8.436, 7.531, 9.287], [10.166, 8.121, 1.279], [4.652, 9.746, 5.694], [3.492, 0.516, 3.212], [7.273, 5.07, 4.077], [9.51, 4.798, 9.201], [8.715, 5.768, 1.38], [2.484, 7.867, 1.927], [2.101, 8.014, 7.606], [8.101, 10.182, 9.421], [0.003, 2.184, 9.527], [5.24, 2.362, 4.665], [0.755, 7.294, 5.0], [6.695, 4.093, 6.908], [7.886, 2.545, 4.813], [9.395, 3.359, 6.671], [5.265, 7.174, 0.402], [0.101, 0.916, 7.063], [7.745, 3.084, 2.19], [4.307, 4.903, 5.823], [7.361, 2.582, 9.731], [1.056, 5.802, 2.388], [4.846, 8.54, 2.41], [1.701, 9.735, 5.838], [3.333, 7.563, 4.859], [6.662, 6.748, 6.143], [1.948, 4.865, 4.677], [6.353, 6.054, 8.686], [4.422, 2.711, 7.412], [8.785, 5.969, 6.093], [1.413, 6.708, 9.842], [5.163, 3.672, 9.523], [1.053, 5.39, 7.309], [3.7, 5.285, 0.893], [7.341, 1.447, 7.233], [6.994, 8.866, 7.203], [8.936, 7.311, 3.585], [4.31, 5.678, 3.175], [1.698, 4.126, 9.75], [0.569, 2.179, 3.915], [2.542, 0.346, 7.927], [3.075, 2.049, 10.003], [7.472, 8.393, 1.357], [1.884, 2.948, 7.563], [4.586, 7.604, 7.045], [1.379, 1.121, 1.874], [2.593, 3.32, 2.657], [9.112, 0.204, 4.843], [6.651, 8.223, 4.304], [5.333, 0.612, 8.884], [5.307, 2.97, 2.126], [0.652, 9.365, 3.455], [2.787, 2.033, 5.247], [9.686, 4.575, 4.116], [0.19, 3.671, 1.603], [6.317, 0.544, 3.279], [6.407, 5.133, 0.915], [3.043, 9.543, 0.289], [3.705, 5.503, 8.436], [0.433, 9.332, 9.473], [9.629, 8.461, 6.9]], "Ti": [[0.185, 5.367, 0.449], [5.322, 5.929, 7.163], [8.24, 7.429, 7.444], [1.288, 2.463, 0.617], [9.898, 0.728, 3.111], [6.233, 2.785, 8.05], [0.451, 5.643, 5.581], [7.157, 6.765, 0.388], [0.411, 7.435, 2.913], [3.218, 3.49, 8.826]]}}, "run_times": ["melt and quench on the learned potential PET-MAD-S 1.6 (with VASP's single points, to correct its pressure), 6 runs (97 to 100 atoms): 4,474 to 7,188 s each on 4 vCPUs (AMD EPYC).", "r²SCAN+rVV10 relaxation in VASP, 6 runs (97 to 100 atoms): 449 to 2,304 s each on 16 vCPUs (AMD EPYC, Intel Xeon).", "r²SCAN response to a field in VASP, 4 runs (100 atoms): 576 to 1,204 s each on 16 vCPUs (Intel Xeon).", "r²SCAN+rVV10 force constants in VASP, 4 runs (100 atoms): 437 to 618 s each on 16 vCPUs (AMD EPYC, Intel Xeon).", "r²SCAN+rVV10 elastic constants in VASP, 6 runs (97 to 100 atoms): 636 to 1,525 s each on 16 vCPUs (AMD EPYC, Intel Xeon).", "HSE06 levels in VASP, 4 runs (100 atoms): 108 to 190 s each on 16 vCPUs (AMD EPYC).", "r²SCAN optical spectrum in VASP, 4 runs (100 atoms): 337 to 563 s each on 16 vCPUs (AMD EPYC)."]}